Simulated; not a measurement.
{"material": "amorphous SiO₂/largely crystalline HfO₂ with an oxide layer of 50% In and 50% Nd", "family": "dipole layers between amorphous silica and largely crystalline hafnia", "design": {"dopant": "Nd", "codopant": "In", "share": 50}, "added_cations_1e14_per_cm2": {"In": 3.63, "Nd": 3.63}, "method": "Learned potentials made this structure. NEP89 quenched the two films, and PET-MAD relaxed them, and then, with every mass set to 25 u, melted the middle of the stack at 5000 K, held it at 3200 K for 4.5 ps, cooled it to 1400 K in 9 ps and then to 100 K, and relaxed it. r²SCAN in our DFT code at 500 eV (PAW, Γ point, dipole correction) then relaxed it for up to 12 steps, towards 0.12 eV/Å. Atoms tagged 0 stayed where the potentials put them, and those tagged 2 moved as one body. The undoped stacks' and crystalline oxides' values were calculated beforehand in our DFT code, with the same PAW files. A threshold shift is the vacuum step of a blank, which is the same stack with a layer of HfO₂, less this stack's. The learned potential is poor for open 4f shells, so it melted La in place of Nd, and only the DFT relaxation tells the two apart. There Nd is trivalent, with its 4f electrons held in the core, so their levels are left out of the gap.", "check_against_measurements": "This method missed its check: for six elements, differences between mean shifts were 0.32 V off, where 0.25 was allowed and predicting no change gives 0.44. That supports a large change's direction, and not its size. The other quantities are unchecked. No measured shift was compared for In. No measured shift was compared for Nd.", "limits": "There is no silicon channel, gate metal or fixed charge, and the layer was put at the interface by hand. The potentials have no explicit long-range electrostatics. PET-MAD's energies favour large dipoles more than r²SCAN's do, so it probably exaggerates differences between layers. The slab's free faces can set its gap. The melt's height is fixed by an assumed volume for each oxide, which the added thickness mostly repeats.", "note": "This is one small glass. Its step scatters from glass to glass by 0.6 to 1.2 V, depending on the layer, so only the mean of many is a prediction. A state's shares are as our DFT code divides it among the atoms, and another division would give other shares.", "caution": "Some of these results are doubtful; see the notes after them.", "zero_of_the_shifts": "The blank only adds HfO₂ to HfO₂, which should shift nothing, yet its vacuum step lies 0.26 ± 0.05 V from that of the stack with no layer, for an unknown cause. So the zero of these shifts is unsure by about that much, and those from the blank were mostly more negative than the measured ones.", "threshold_shift_of_all_cells_V": {"mean": -0.443, "standard_error": 0.072, "cells": 127, "mean_from_the_stack_with_no_layer": -0.181}, "r2SCAN": {"vacuum_step_hafnia_less_silica_eV": -0.859, "slab_gap_eV": 3.457, "highest_filled_state_shares": {"O": 0.95, "Si": 0.0, "Hf": 0.05, "Nd": 0.0, "In": 0.0}, "lowest_empty_state_shares": {"O": 0.57, "Si": 0.03, "Hf": 0.08, "Nd": 0.04, "In": 0.28}, "threshold_shift_V": -0.97, "largest_force_left_eV_per_angstrom": 0.117, "dopants": {"In": {"effective_coordination_number": 5.01, "oxygen_bond_angstrom": 2.136, "share_of_its_oxygens_on_Si": 0.3, "share_of_its_oxygens_on_Hf": 0.75}, "Nd": {"effective_coordination_number": 6.09, "oxygen_bond_angstrom": 2.446, "share_of_its_oxygens_on_Si": 0.38, "share_of_its_oxygens_on_Hf": 0.67}}, "Si_O_Si_bridges": 42, "oxygens_on_one_Si": 12, "O_O_bonds": 0}, "structure_from_the_learned_potentials": {"cell_angstrom": [10.5, 10.5, 29.0], "elements": "O O Si O O Si O O O O Si Si O Si O O Si Si Si O Si O O O Si Si O O O O Si Si O O O O Si O O O O O Si O Si Si O Si O O O O Si O O O O O O O O Si O Si Si Si O O Si O O O O O Hf O O O O O O Hf Hf Hf Hf O Hf Hf O O O O O O O Hf O Hf O O O O O O Hf O Hf Hf O O Hf O Hf O O O O O Hf Hf Hf O O Hf O O O Hf O O O Hf Hf O O Hf O O O O Hf Hf O O Nd O In Nd O In O O O Nd In O In O O O O O O Nd", "tags": "10011100110111100111001010010100011010000001010000110001011001111111010121122121211112211111222221211221122211222122111111112222111221221211222211111111111111111111", "positions_angstrom": [[1.813, 8.998, 12.593], [4.109, 6.675, 7.317], [1.584, 4.051, 7.841], [7.962, 9.463, 9.87], [7.61, 6.19, 10.604], [1.798, 2.987, 10.427], [2.352, 7.379, 5.564], [8.678, 5.124, 7.458], [2.178, 1.674, 9.528], [8.293, 3.807, 9.431], [1.629, 8.667, 6.285], [0.66, 5.507, 14.07], [5.978, 1.723, 12.362], [1.528, 8.806, 9.475], [3.743, 0.374, 12.785], [1.655, 8.47, 7.911], [7.398, 9.168, 8.374], [2.823, 9.79, 13.592], [9.328, 9.97, 10.673], [2.725, 2.875, 11.736], [3.836, 0.393, 6.142], [2.869, 3.189, 7.373], [3.598, 8.632, 14.456], [0.127, 3.354, 7.676], [4.119, 7.115, 13.948], [7.943, 5.652, 6.094], [7.91, 9.407, 5.274], [0.136, 9.583, 9.799], [6.96, 10.434, 7.453], [1.633, 7.506, 10.469], [5.672, 6.67, 7.737], [6.789, 10.482, 5.833], [5.194, 10.15, 5.592], [2.831, 9.711, 9.755], [7.852, 2.793, 18.068], [5.534, 3.272, 6.499], [1.899, 7.453, 12.062], [0.074, 8.82, 5.797], [6.182, 8.06, 8.433], [6.534, 6.389, 6.406], [7.602, 4.289, 5.221], [2.514, 9.981, 5.89], [3.943, 3.288, 6.143], [4.659, 0.887, 10.3], [9.007, 8.393, 5.999], [5.118, 0.464, 11.81], [3.984, 0.674, 7.748], [2.973, 6.073, 6.311], [8.116, 2.613, 7.124], [3.692, 1.853, 5.388], [0.229, 3.085, 10.919], [1.877, 4.264, 9.436], [9.042, 3.619, 7.972], [3.614, 4.779, 5.489], [7.008, 1.477, 5.188], [3.37, 6.893, 12.508], [8.846, 6.849, 5.447], [3.939, 5.877, 14.984], [1.538, 4.206, 13.815], [8.65, 8.45, 7.598], [5.913, 5.393, 8.705], [3.425, 0.645, 9.285], [9.271, 9.322, 12.139], [9.615, 2.278, 11.748], [6.582, 3.213, 12.31], [7.051, 4.891, 9.855], [0.789, 6.606, 12.872], [6.23, 3.953, 10.925], [7.038, 2.917, 5.958], [9.151, 1.072, 10.8], [1.665, 5.462, 7.062], [3.461, 0.499, 17.834], [0.45, 5.99, 23.805], [1.002, 1.242, 18.661], [2.894, 7.632, 19.538], [8.091, 7.732, 21.797], [5.37, 0.736, 21.992], [8.289, 3.041, 12.403], [8.135, 2.48, 23.751], [4.066, 9.56, 20.11], [0.445, 2.49, 23.81], [2.614, 0.562, 19.71], [10.371, 9.701, 18.319], [8.152, 4.188, 19.56], [5.83, 4.562, 15.529], [0.443, 9.493, 23.812], [6.843, 4.231, 23.378], [8.421, 7.661, 19.686], [3.661, 2.347, 20.018], [9.971, 4.437, 18.061], [6.135, 9.926, 16.55], [0.85, 10.044, 16.58], [8.091, 4.229, 21.793], [8.135, 9.476, 23.757], [5.37, 4.236, 21.988], [1.592, 7.742, 23.383], [0.12, 0.738, 21.994], [5.254, 9.676, 18.403], [2.84, 7.747, 21.796], [4.56, 4.876, 17.342], [3.077, 2.364, 15.169], [8.09, 0.728, 21.798], [5.37, 7.739, 21.99], [5.888, 9.585, 11.94], [2.049, 2.352, 13.523], [0.118, 7.741, 21.996], [4.255, 2.487, 22.278], [6.841, 7.732, 23.381], [1.593, 9.229, 19.408], [5.727, 7.312, 13.793], [1.59, 0.741, 23.386], [8.14, 5.976, 23.752], [9.506, 2.485, 22.28], [2.547, 3.281, 17.656], [5.694, 2.484, 23.805], [2.886, 9.492, 23.756], [7.754, 4.262, 15.789], [9.646, 2.851, 20.13], [5.612, 6.215, 18.507], [7.109, 1.322, 16.868], [2.019, 1.334, 16.534], [4.198, 7.865, 18.004], [8.11, 1.307, 15.069], [4.709, 2.929, 18.342], [2.841, 4.239, 21.792], [2.891, 5.991, 23.747], [2.888, 2.494, 23.754], [9.508, 5.985, 22.279], [7.628, 5.971, 18.648], [5.609, 2.709, 16.433], [1.938, 6.173, 18.562], [9.504, 9.488, 22.283], [6.839, 0.731, 23.383], [5.86, 1.103, 18.572], [5.697, 5.985, 23.802], [4.258, 5.988, 22.274], [8.884, 0.378, 17.555], [0.12, 4.236, 21.994], [9.464, 5.918, 20.242], [6.557, 8.256, 19.069], [1.595, 4.238, 23.381], [4.253, 9.488, 22.281], [5.693, 9.484, 23.809], [2.841, 0.745, 21.799], [7.382, 7.866, 12.077], [1.836, 0.306, 14.395], [9.851, 2.326, 17.904], [1.233, 4.217, 19.7], [9.48, 7.955, 17.942], [2.576, 5.228, 16.649], [9.608, 5.085, 14.192], [0.234, 2.243, 15.926], [9.379, 9.377, 20.135], [9.825, 10.168, 14.69], [9.088, 3.098, 14.623], [6.101, 4.041, 13.602], [6.563, 8.255, 15.482], [10.411, 1.846, 13.143], [4.303, 6.235, 20.114], [1.021, 6.096, 15.568], [8.466, 8.257, 14.784], [6.393, 6.444, 16.455], [6.005, 4.162, 19.291], [9.1, 6.072, 16.502]]}, "structure_after_r2SCAN": {"cell_angstrom": [10.5, 10.5, 29.0], "elements": "O O Si O O Si O O O O Si Si O Si O O Si Si Si O Si O O O Si Si O O O O Si Si O O O O Si O O O O O Si O Si Si O Si O O O O Si O O O O O O O O Si O Si Si Si O O Si O O O O O Hf O O O O O O Hf Hf Hf Hf O Hf Hf O O O O O O O Hf O Hf O O O O O O Hf O Hf Hf O O Hf O Hf O O O O O Hf Hf Hf O O Hf O O O Hf O O O Hf Hf O O Hf O O O O Hf Hf O O Nd O In Nd O In O O O Nd In O In O O O O O O Nd", "tags": "10011100110111100111001010010100011010000001010000110001011001111111010121122121211112211111222221211221122211222122111111112222111221221211222211111111111111111111", "positions_angstrom": [[1.782, 8.951, 12.441], [4.109, 6.675, 7.317], [1.584, 4.051, 7.841], [7.959, 9.421, 9.873], [7.55, 6.147, 10.669], [1.798, 2.992, 10.399], [2.352, 7.379, 5.564], [8.678, 5.124, 7.458], [2.188, 1.679, 9.51], [8.306, 3.822, 9.43], [1.629, 8.667, 6.285], [0.546, 5.514, 13.958], [5.985, 1.663, 12.332], [1.509, 8.824, 9.456], [3.727, 0.32, 12.69], [1.655, 8.47, 7.911], [7.398, 9.168, 8.374], [2.763, 9.753, 13.45], [9.314, 10.0, 10.634], [2.708, 2.9, 11.714], [3.836, 0.393, 6.142], [2.869, 3.189, 7.373], [3.561, 8.585, 14.289], [0.127, 3.354, 7.676], [4.077, 7.073, 13.763], [7.943, 5.652, 6.094], [7.91, 9.407, 5.274], [0.133, 9.628, 9.779], [6.96, 10.434, 7.453], [1.57, 7.468, 10.353], [5.672, 6.67, 7.737], [6.789, 10.482, 5.833], [5.194, 10.15, 5.592], [2.816, 9.715, 9.756], [7.724, 2.769, 17.876], [5.534, 3.272, 6.499], [1.855, 7.401, 11.934], [0.074, 8.82, 5.797], [6.182, 8.06, 8.433], [6.534, 6.389, 6.406], [7.602, 4.289, 5.221], [2.514, 9.981, 5.89], [3.943, 3.288, 6.143], [4.685, 0.863, 10.262], [9.007, 8.393, 5.999], [5.125, 0.413, 11.767], [3.984, 0.674, 7.748], [2.973, 6.073, 6.311], [8.116, 2.613, 7.124], [3.692, 1.853, 5.388], [0.215, 3.074, 10.85], [1.887, 4.279, 9.427], [9.042, 3.619, 7.972], [3.614, 4.779, 5.489], [7.008, 1.477, 5.188], [3.323, 6.833, 12.338], [8.846, 6.849, 5.447], [3.835, 5.857, 14.809], [1.407, 4.187, 13.779], [8.65, 8.45, 7.598], [5.913, 5.393, 8.705], [3.429, 0.639, 9.281], [9.264, 9.4, 12.118], [9.551, 2.29, 11.635], [6.522, 3.171, 12.2], [7.029, 4.878, 9.851], [0.734, 6.561, 12.732], [6.158, 3.859, 10.799], [7.038, 2.917, 5.958], [9.085, 1.1, 10.669], [1.665, 5.462, 7.062], [3.331, 0.468, 17.632], [0.305, 5.992, 23.569], [0.875, 1.226, 18.454], [2.763, 7.637, 19.318], [7.946, 7.733, 21.56], [5.225, 0.738, 21.756], [8.233, 3.066, 12.282], [7.99, 2.481, 23.515], [3.935, 9.559, 19.89], [0.3, 2.492, 23.574], [2.48, 0.556, 19.503], [10.234, 9.682, 18.108], [8.022, 4.196, 19.324], [5.714, 4.581, 15.349], [0.298, 9.494, 23.576], [6.698, 4.232, 23.142], [8.295, 7.655, 19.454], [3.547, 2.334, 19.81], [9.834, 4.441, 17.806], [6.009, 9.945, 16.345], [0.723, 10.012, 16.371], [7.946, 4.23, 21.557], [7.99, 9.478, 23.521], [5.225, 4.237, 21.752], [1.448, 7.743, 23.147], [-0.025, 0.74, 21.758], [5.12, 9.681, 18.186], [2.695, 7.749, 21.56], [4.418, 4.895, 17.152], [2.992, 2.315, 15.042], [7.945, 0.729, 21.562], [5.225, 7.741, 21.754], [5.905, 9.544, 11.904], [1.927, 2.339, 13.438], [-0.027, 7.742, 21.76], [4.11, 2.488, 22.041], [6.696, 7.733, 23.145], [1.457, 9.228, 19.193], [5.69, 7.219, 13.6], [1.446, 0.742, 23.15], [7.995, 5.977, 23.515], [9.361, 2.487, 22.044], [2.398, 3.289, 17.509], [5.549, 2.486, 23.569], [2.741, 9.494, 23.52], [7.634, 4.296, 15.637], [9.546, 2.866, 19.888], [5.487, 6.242, 18.292], [6.972, 1.326, 16.661], [1.897, 1.284, 16.376], [4.055, 7.878, 17.777], [7.985, 1.331, 14.875], [4.584, 2.949, 18.153], [2.696, 4.24, 21.556], [2.746, 5.992, 23.51], [2.743, 2.496, 23.518], [9.363, 5.986, 22.043], [7.51, 5.975, 18.423], [5.502, 2.738, 16.251], [1.793, 6.164, 18.399], [9.359, 9.489, 22.047], [6.694, 0.732, 23.147], [5.715, 1.109, 18.361], [5.552, 5.986, 23.566], [4.113, 5.989, 22.038], [8.766, 0.366, 17.315], [-0.025, 4.237, 21.758], [9.354, 5.91, 20.003], [6.433, 8.26, 18.84], [1.45, 4.24, 23.145], [4.108, 9.49, 22.045], [5.548, 9.486, 23.573], [2.696, 0.746, 21.563], [7.422, 7.891, 12.072], [1.739, 0.261, 14.221], [9.726, 2.317, 17.69], [1.042, 4.248, 19.487], [9.349, 7.943, 17.715], [2.429, 5.219, 16.49], [9.486, 5.124, 14.054], [0.127, 2.204, 15.715], [9.242, 9.375, 19.903], [9.701, 10.237, 14.537], [8.97, 3.13, 14.487], [6.012, 4.029, 13.454], [6.449, 8.278, 15.281], [10.308, 1.807, 13.026], [4.187, 6.257, 19.89], [0.876, 6.138, 15.445], [8.355, 8.285, 14.569], [6.283, 6.479, 16.265], [5.889, 4.181, 19.075], [8.977, 6.073, 16.318]]}, "notes_on_the_results": {"known_limit": "Where our DFT code holds a lanthanide's 4f shell in the core, it uses pslibrary's PAW files with an added f projector. That projector was set by agreement with VASP, so a repeat in VASP isn't wholly independent. "}, "run_times": ["melt and quench of 2 cells with the learned potential PET-MAD, 64 runs (164 atoms): 2,757 to 4,960 s each on 4 vCPUs (AMD EPYC, Intel Xeon).", "r²SCAN relaxation in our DFT code, 127 runs (164 atoms): 118 to 1,465 s each on 16 vCPUs (AMD EPYC, Intel Xeon).", "HSE06 single point in our DFT code, 4 runs (164 atoms): 840 to 1,235 s each on 16 vCPUs (Intel Xeon)."]}